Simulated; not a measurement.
{"material": "WS₂ on In₂Se₃-tet", "family": "stacked monolayers of unlike semiconductors", "design": {"first": "In2Se3-tet", "second": "WS2"}, "what": "The band offsets of one monolayer on another. The barrier for an electron is the second sheet's conduction edge less the first's, and for a hole the first's valence edge less the second's. Where a sheet's two faces are of different elements, the one named last faces the other sheet. A polar sheet's free structure may be given either way up. No sheet's stability was tested. Structures are Cartesian, in Å.", "method": "Each free sheet is relaxed in r²SCAN+rVV10 within its structure type, after a rough relaxation in PBEsol. Its band edges against the vacuum are HSE06's, with r²SCAN's shift by spin–orbit coupling. A slightly strained common cell, relaxed in r²SCAN+rVV10, adds the dipole that joining makes. It stands for a twisted or incommensurate stack, on which the spacing and binding depend. The sheets' mixing of states and screening of each other are left out, as are excitons, and an alloy is one ordered cell. All is in VASP, without spin polarisation.", "check_against_measurements": {"summary": "No barrier for electrons was scored against a measurement in this family. Five between dichalcogenides of Mo, W or Pt were missed by 0.07 eV on average (Baranowski 2017, Li 2021, Catanzaro 2023, Zhao 2024, Zhang 2025). The one that was found for another sheet, from MoS₂ into BN, is converted from two measurements for holes that disagree (Xing 2020, Huberich 2026), and the calculation is 1.3 eV under their mean. The barrier for holes failed its check, mostly through doubtful measurements that it missed by up to 2.8 eV, as from WSe₂ into SnS₂ (Zribi 2019). It was 0.4 to 0.5 eV too small into BN from three dichalcogenides (Ulstrup 2019, Sushko 2020, Magorrian 2022), and 0.4 too large from MoSe₂ into PbI₂ (Xiao 2020). From WS₂ into GaS it is 0.97 eV, against 0.58 for stoichiometric GaS and 0.92 for a sulphur-poor film (Lu 2021). The least change below is a guess from those misses. No binding energy was checked.", "properties": {"barrier for electrons": {"bar": "unchecked", "least_change_taken_as_resolved": "0.6 eV"}}, "failed": {"barrier for holes": "an error in a change of 1.12 eV, against a bar of 0.35 and 1.07 for predicting no change, mostly through three doubtful measurements among nine"}}, "caution": "Some of these results are doubtful; see the notes after them.", "first": {"name": "In2Se3-tet", "formula": "In2Se3", "structure_type": "the polar α form, whose octahedral In is nearer the other sheet for oct, and whose tetrahedral In for tet", "edges_against_the_facing_vacuum_eV": {"r2SCAN": {"valence": -5.31, "conduction": -4.104}, "HSE06": {"valence": -5.556, "conduction": -3.999}, "HSE06_with_spin_orbit_shift": {"valence": -5.501, "conduction": -3.997}}, "edges_in_this_cell's_zone": ["Γ", "Γ"], "gap_eV": 1.504, "least_direct_gap_eV": 1.504, "vacuum_rise_from_far_to_facing_side_eV": -1.433, "before_relaxing": {"symbols": ["Se", "In", "Se", "In", "Se"], "cell": [[4.0348, 0.0, 0.0], [-2.0174, 3.494239, 0.0], [0.0, 0.0, 20.217328]], "positions": [[0.0, 0.0, 7.0], [0.0, 2.329493, 8.199109], [0.0, 2.329493, 10.819109], [2.0174, 1.164746, 12.018218], [0.0, 0.0, 13.217328]]}, "relaxed": {"symbols": ["Se", "In", "Se", "In", "Se"], "cell": [[4.032916, 0.0, 0.0], [-2.016458, 3.492607, 0.0], [0.0, 0.0, 20.744168]], "positions": [[0.0, 0.0, 7.0], [-0.0, 2.328405, 8.237844], [-0.0, 2.328405, 10.748834], [2.016458, 1.164202, 12.42927], [0.0, 0.0, 13.744168]]}}, "second": {"name": "WS2", "formula": "WS2", "structure_type": "trigonal prisms, like MoS₂", "edges_against_the_facing_vacuum_eV": {"r2SCAN": {"valence": -5.894, "conduction": -3.929}, "HSE06": {"valence": -6.093, "conduction": -3.777}, "HSE06_with_spin_orbit_shift": {"valence": -5.878, "conduction": -3.834}}, "edges_in_this_cell's_zone": ["K", "K"], "gap_eV": 2.044, "least_direct_gap_eV": 2.044, "vacuum_rise_from_far_to_facing_side_eV": -0.0, "before_relaxing": {"symbols": ["S", "W", "S"], "cell": [[3.1702, 0.0, 0.0], [-1.5851, 2.745474, 0.0], [0.0, 0.0, 17.166287]], "positions": [[0.0, 1.830316, 7.0], [0.0, 0.0, 8.583144], [0.0, 1.830316, 10.166287]]}, "relaxed": {"symbols": ["S", "W", "S"], "cell": [[3.173337, 0.0, 0.0], [-1.586668, 2.74819, 0.0], [0.0, 0.0, 17.126216]], "positions": [[-0.0, 1.832127, 7.0], [-0.0, 0.0, 8.563108], [-0.0, 1.832127, 10.126216]]}}, "alignment": "type I, with both carriers lowest in In₂Se₃-tet", "barriers_from_first_into_second_eV": {"electron": 0.169, "hole": 0.371}, "stack": {"principal_strains": [[0.0207, 0.0207], [-0.0195, -0.0195]], "spacing_A": 3.464, "rigid_binding_meV_per_A2": 14.66, "rise_of_second_sheet_by_the_dipole_eV": 0.006, "before_relaxing": {"symbols": ["Se", "In", "Se", "In", "Se", "Se", "In", "Se", "In", "Se", "Se", "In", "Se", "In", "Se", "Se", "In", "Se", "In", "Se", "S", "W", "S", "S", "W", "S", "S", "W", "S", "S", "W", "S", "S", "W", "S", "S", "W", "S", "S", "W", "S"], "cell": [[8.2325, 0.0, 0.0], [-4.11625, 7.129553, 0.0], [0.0, 0.0, 27.209384]], "positions": [[0.0, 0.0, 13.744168], [0.0, 2.376518, 12.506324], [0.0, 2.376518, 9.995334], [2.058125, 1.188258, 8.314898], [0.0, 0.0, 7.0], [-2.058125, 3.564776, 13.744168], [-2.058125, 5.941294, 12.506324], [-2.058125, 5.941294, 9.995334], [0.0, 4.753035, 8.314898], [-2.058125, 3.564776, 7.0], [4.11625, 0.0, 13.744168], [4.11625, 2.376518, 12.506324], [4.11625, 2.376518, 9.995334], [6.174375, 1.188258, 8.314898], [4.11625, 0.0, 7.0], [2.058125, 3.564776, 13.744168], [2.058125, 5.941294, 12.506324], [2.058125, 5.941294, 9.995334], [4.11625, 4.753035, 8.314898], [2.058125, 3.564776, 7.0], [4.42625, 2.546517, 20.209384], [5.014286, 4.24403, 18.646276], [4.42625, 2.546517, 17.083168], [0.898036, 6.620547, 20.209384], [5.602322, 1.188508, 18.646276], [0.898036, 6.620547, 17.083168], [1.486072, 3.565025, 20.209384], [2.074107, 5.262538, 18.646276], [1.486072, 3.565025, 17.083168], [2.074107, 0.509502, 20.209384], [2.662143, 2.207015, 18.646276], [2.074107, 0.509502, 17.083168], [-1.454107, 4.583532, 20.209384], [-0.866071, 6.281045, 18.646276], [-1.454107, 4.583532, 17.083168], [7.366429, 1.52801, 20.209384], [-0.278036, 3.225523, 18.646276], [7.366429, 1.52801, 17.083168], [3.838215, 5.60204, 20.209384], [0.31, 0.17, 18.646276], [3.838215, 5.60204, 17.083168]]}, "relaxed": {"symbols": ["Se", "In", "Se", "In", "Se", "Se", "In", "Se", "In", "Se", "Se", "In", "Se", "In", "Se", "Se", "In", "Se", "In", "Se", "S", "W", "S", "S", "W", "S", "S", "W", "S", "S", "W", "S", "S", "W", "S", "S", "W", "S", "S", "W", "S"], "cell": [[8.2325, 0.0, 0.0], [-4.11625, 7.129553, 0.0], [0.0, 0.0, 27.298483]], "positions": [[0.001521, 0.002683, 13.668432], [-0.00042, 2.375017, 12.466135], [0.000118, 2.376883, 9.947047], [2.058437, 1.188406, 8.279216], [0.00016, 0.000163, 7.001352], [6.171511, 3.559549, 13.662024], [-2.060476, 5.94042, 12.467373], [-2.05888, 5.940451, 9.947554], [-0.000161, 4.752984, 8.27898], [6.174865, 3.56497, 7.0], [4.110598, 0.002045, 13.659014], [4.118443, 2.375289, 12.458887], [4.117071, 2.375699, 9.942681], [6.174085, 1.188434, 8.279317], [4.116021, -0.000671, 7.00026], [2.065692, 3.565367, 13.648701], [2.059056, 5.944931, 12.467022], [2.058314, 5.942724, 9.947435], [4.116678, 4.752927, 8.279249], [2.058032, 3.565283, 7.000681], [4.426654, 2.546535, 20.290699], [5.014728, 4.242971, 18.704864], [4.422292, 2.54392, 17.117039], [0.899258, 6.623146, 20.296462], [5.603233, 1.188618, 18.705669], [0.904861, 6.615791, 17.129444], [1.484838, 3.562133, 20.298483], [2.075731, 5.260939, 18.715419], [1.480972, 3.565912, 17.1359], [2.071417, 0.510264, 20.292513], [2.661032, 2.205661, 18.708372], [2.073911, 0.510003, 17.116425], [-1.456433, 4.58844, 20.29344], [-0.864799, 6.284817, 18.709354], [-1.450631, 4.590804, 17.125531], [-0.866314, 1.525445, 20.292205], [-0.281252, 3.226187, 18.712364], [-0.865837, 1.530037, 17.118912], [3.842522, 5.601748, 20.292567], [0.309503, 0.168865, 18.703225], [3.836155, 5.596155, 17.1203]]}}, "notes_on_the_results": {"warnings": ["One barrier is too near zero for this method to settle the type of alignment."]}, "run_times": ["r²SCAN+rVV10 relaxation of a free sheet in VASP, on 8×8 k-points (5 atoms): 721 s on 16 vCPUs (AMD EPYC).", "r²SCAN and HSE06 bands of a free sheet in VASP, on 12×12 k-points (5 atoms): 525 s on 16 vCPUs (Intel Xeon).", "r²SCAN bands of a free sheet with spin–orbit coupling in VASP, on 24×24 k-points (5 atoms): 746 s on 16 vCPUs (AMD EPYC).", "r²SCAN+rVV10 relaxation of a free sheet in VASP, on 10×10 k-points (3 atoms): 177 s on 16 vCPUs (AMD EPYC).", "r²SCAN and HSE06 bands of a free sheet in VASP, on 18×18 k-points (3 atoms): 328 s on 16 vCPUs (AMD EPYC).", "r²SCAN bands of a free sheet with spin–orbit coupling in VASP, on 36×36 k-points (3 atoms): 400 s on 16 vCPUs (AMD EPYC).", "r²SCAN+rVV10 search for the stack's spacing in VASP, on 3×3 k-points (41 atoms): 4,738 s on 16 vCPUs (Intel Xeon).", "r²SCAN+rVV10 relaxation of the stack in VASP, on 3×3 k-points (41 atoms): 2,553 s on 16 vCPUs (Intel Xeon).", "r²SCAN+rVV10 energy and dipole of the stack in VASP, on 3×3 k-points (41 atoms): 1,210 s on 16 vCPUs (Intel Xeon).", "r²SCAN+rVV10 energy and dipole of the stack's lower sheet in VASP, on 3×3 k-points (20 atoms): 355 s on 16 vCPUs (AMD EPYC).", "r²SCAN+rVV10 energy and dipole of the stack's upper sheet in VASP, on 3×3 k-points (21 atoms): 747 s on 16 vCPUs (Intel Xeon)."]}